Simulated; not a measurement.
{"formula": "Fe7ZnAl4", "space_group": "P-3m1", "property": "relaxed structure and formation energy", "method": {"name": "r²SCAN", "program": "dft", "known_error": "On magnetic metals in our tests, it missed measured formation enthalpies by 0.08 eV per atom and volumes by 2% on average. Its competing phases and elements may have used any of our builds. Put on one zero, their energies agreed within 0.13 meV per atom in nine of ten, but about one magnetic run in fifty ended in another state."}, "notes": ["A learned potential took the relaxation's first steps, and DFT finished it. No distortion of lower symmetry was looked for, except any that an order of spins or orbitals brings, so the crystal may be unstable against one.", "The hull is built from a list of measured and predicted phases of these elements, in the same method. Most of those were relaxed by a learned potential and then loosely by DFT, which in a few left the potential's cell as it was.", "In our tests the cohesive energies of 22 transition metals missed by 0.4 eV per atom on average, and a compound carries its elements' errors in proportion.", "The states at the Fermi level are averaged over about 0.1 eV.", "A label such as Fe1 counts that element's sites, in the structure's order.", "The formation energy is relative to ferromagnetic bcc Fe, hcp Zn and fcc Al.", "Our list of phases has no other structure of this formula, so none was compared.", "r²SCAN puts the magnetic metals Cr, Fe and Co too low in energy beside many of their compounds, so one that has been made can seem unstable, most of all where that element is among its competing phases. In our tests, the formation energies of CoSb, Co₂P, Zr₂Co, HfCo₂, FeGe, FeSi and Cr₃Si lay about 0.1 to 0.2 eV per atom above measured ones, but those of Pt's alloys with Cr or Fe (CrPt₃, FePt, FePt₃ and Fe₃Pt) lay about as far below.", "r²SCAN can give a metal moments that are too large, or that the real one lacks, and can choose the wrong order."], "caution": "Some of these results are doubtful; see the notes after them.", "values": {"formation_energy_eV_per_atom": -0.155, "energy_above_hull_meV_per_atom": 56, "cohesive_energy_eV_per_atom": 4.2, "band_gap_eV": 0.0, "states_at_fermi_level_per_eV_per_atom": 0.45, "unenhanced_sommerfeld_coefficient_mJ_per_K2_per_mol_of_atoms": 1.06, "density_g_per_cm3": 6.2, "volume_Å3_per_atom": 12.59, "magnetic_order": "ferromagnetic", "kind_of_order_is_decided_in_this_method": true, "net_moment_μB_per_formula_unit": 17.08, "dimensions_of_bonding": 3, "is_polar": false, "nearest_neighbours_Å": {"Fe–Fe": 2.42, "Fe–Al": 2.48, "Fe–Zn": 2.52}, "neighbours": {"Fe1": "2 Fe at 2.42 Å and 6 Al at 2.52 Å", "Fe2": "4 Fe (1 at 2.42 and 3 at 2.46 Å), 6 Al (3 at 2.58 and 3 at 2.90 Å) and 1 Zn at 2.66 Å", "Fe3": "4 Fe (1 at 2.44 and 3 at 2.46 Å) and 7 Al (3 at 2.62, 1 at 2.64 and 3 at 2.84 Å)", "Fe4": "4 Fe (1 at 2.44 and 3 at 2.86 Å), 4 Al (1 at 2.48 and 3 at 2.56 Å) and 3 Zn at 2.52 Å", "Zn": "8 Fe (6 at 2.52 and 2 at 2.66 Å) and 6 Al at 2.93 Å", "Al1": "10 Fe at 2.48 to 2.84 Å, 1 Al at 2.59 Å and 3 Zn at 2.93 Å", "Al2": "10 Fe at 2.52 to 2.90 Å and 4 Al (1 at 2.59 and 3 at 2.86 Å)"}, "lowest_mixture_of_other_formulas": [{"formula": "Fe2Al", "space_group": "P-3m1", "share_of_atoms": 0.8, "formation_energy_eV_per_atom": -0.227, "structure_is_from": "Alexandria"}, {"formula": "Fe3Al4", "space_group": "C2/m", "share_of_atoms": 0.117, "formation_energy_eV_per_atom": -0.251, "structure_is_by_analogy": true}, {"formula": "Zn", "share_of_atoms": 0.083}], "energy_above_that_mixture_meV_per_atom": 56}, "structure": {"cell": {"a": 4.143, "c": 10.163}, "sites": [["Fe", "1a", 0, 0, 0], ["Fe", "2c", 0, 0, 0.2384], ["Fe", "2d", "1/3", "2/3", 0.1824], ["Fe", "2d", "1/3", "2/3", 0.4228], ["Zn", "1b", 0, 0, 0.5], ["Al", "2d", "1/3", "2/3", 0.6672], ["Al", "2d", "1/3", "2/3", 0.9225]], "relaxed_in": "r²SCAN", "before_relaxation": {"source": "a calculated one from the Alexandria database", "space_group": "P-3m1", "cell": {"a": 4.113, "c": 10.17}, "sites": [["Fe", "1a", 0, 0, 0], ["Fe", "2c", 0, 0, 0.2376], ["Fe", "2d", "1/3", "2/3", 0.1822], ["Fe", "2d", "1/3", "2/3", 0.4223], ["Zn", "1b", 0, 0, 0.5], ["Al", "2d", "1/3", "2/3", 0.6663], ["Al", "2d", "1/3", "2/3", 0.924]]}}, "notes_on_the_results": {"notes": ["In its magnetic order, a distortion strains the crystal by up to 2.2% and shifts atoms by up to 0.03 Å, which is averaged out in the structure that is given.", "The search for the ground state has two passes, and its times and messages cover both. That descent is used where it ends clearly lower. The competing phases had no such descent, so a magnetic one may have a lower state too, which would raise the crystal against it.", "The filling of the orbitals can lower the symmetry, and so split sites and k-points that would be equivalent. The space group, polarity and names of k-points here are those of the structure with any slight distortion averaged out. To within 0.01 Å, the relaxed atoms themselves have the space group C2/m."]}, "run_times": {"relaxation_and_ground_state": ["The learned potential PET-OMat, first guess at the structure, which DFT may not use (12 atoms): 10 s on 4 vCPUs (AMD EPYC).", "r²SCAN single point, 11 runs (12 atoms, spin-polarised): from 23 s (72 k-points) to 3.5 min (243 k-points, light settings) on 4 vCPUs, summing to 16 min.", "r²SCAN single point, 8 runs (spin-polarised): from 19 s to 2.8 min (both of those: 24 atoms, 144 k-points, light settings) on 16 vCPUs (AMD EPYC), summing to 9.7 min.", "r²SCAN relaxation, 4 runs (spin-polarised): from 50 s (12 atoms, 243 k-points, 5 steps) to 2.6 min (24 atoms, 162 k-points, 7 steps) on 16 vCPUs (AMD EPYC), summing to 7.0 min.", "r²SCAN relaxation (12 atoms, 243 k-points, spin-polarised, 5 steps): 2.4 min on 4 vCPUs (Intel Xeon).", "r²SCAN single point, 9 runs (12 atoms, 243 k-points, light settings): from 9 s to 22 s (spin-polarised) on 4 vCPUs (AMD EPYC), summing to 2.7 min.", "r²SCAN single point, 21 runs (spin-polarised, light settings): from 8 s (24 atoms, 144 k-points) to 41 s (48 atoms, 72 k-points) on 16 vCPUs (AMD EPYC), summing to 6.3 min.", "r²SCAN relaxation, 2 runs (spin-polarised, 7 steps): 28 s (24 atoms, 162 k-points) and 1.7 min (48 atoms, 72 k-points) on 16 vCPUs (AMD EPYC).", "r²SCAN search for the lowest filling of the orbitals, 2 runs (12 atoms, spin-polarised): 62 s (72 k-points) and 7.2 min (192 k-points, light settings) on 4 vCPUs (Intel Xeon).", "r²SCAN relaxation, 3 runs (12 atoms, 243 k-points, spin-polarised): from 65 s (4 steps) to 2.0 min (10 steps) on 4 vCPUs (Intel Xeon), summing to 4.9 min.", "r²SCAN relaxation, 4 runs (spin-polarised): from 32 s (24 atoms, 144 k-points, 6 steps) to 3.0 min (48 atoms, 72 k-points, 10 steps) on 16 vCPUs (Intel Xeon), summing to 6.2 min.", "r²SCAN single point, 49 runs: from 16 s (12 atoms, 225 k-points, light settings) to 7.2 min (24 atoms, 120 k-points, spin-polarised, light settings) on 4 vCPUs (Intel Xeon), summing to 1.8 h.", "r²SCAN single point with band energies (12 atoms, 576 k-points, bands at 402 k-points, spin-polarised): 3.4 min on 4 vCPUs (Intel Xeon).", "Together these used 18 vCPU-hours."]}}